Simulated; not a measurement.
{"formula": "Zr9O2N4", "space_group": "P-3c1", "property": "electric field gradients and quadrupole couplings", "method": {"name": "r²SCAN", "program": "dft", "known_error": "In our tests on 74 crystals, 83 quadrupole couplings of various elements lay typically 10% from the measured ones, and within 25% four times in five, though small ones can be far off."}, "notes": ["The gradients are for atoms at rest. Vzz is the tensor's principal value of largest size. A coupling is the size of eQVzz/h, for the isotope's tabulated quadrupole moment Q (Stone, IAEA, INDC(NDS)-0833, 2021). A site's number counts its element's sites in the structure's order."], "caution": "Some of these results are doubtful; see the notes after them.", "values": {"sites": {"Zr1": {"Vzz_1e21_V_per_m2": -8.17, "asymmetry": 0.74, "isotope": "91Zr", "quadrupole_coupling_size_MHz": 34.8, "highest_NQR_line_MHz": 9.6}, "Zr2": {"Vzz_1e21_V_per_m2": -5.37, "asymmetry": 0.72, "isotope": "91Zr", "quadrupole_coupling_size_MHz": 22.8, "highest_NQR_line_MHz": 6.33}, "O": {"Vzz_1e21_V_per_m2": -1.28, "asymmetry": 0.0, "isotope": "17O", "quadrupole_coupling_size_MHz": 0.793, "highest_NQR_line_MHz": 0.238}, "N1": {"Vzz_1e21_V_per_m2": -0.97, "asymmetry": 0.0, "Vzz_axis": "along c", "isotope": "14N", "quadrupole_coupling_size_MHz": 0.478, "highest_NQR_line_MHz": 0.359}, "N2": {"Vzz_1e21_V_per_m2": -0.77, "asymmetry": 0.0, "Vzz_axis": "along c", "isotope": "14N", "quadrupole_coupling_size_MHz": 0.379, "highest_NQR_line_MHz": 0.284}}}, "structure": {"cell": {"a": 5.649, "c": 15.674}, "sites": [["Zr", "6f", 0.3325, 0, 0.25], ["Zr", "12g", 0.0076, 0.344, 0.5828], ["O", "4c", 0, 0, 0.1633], ["N", "4d", "1/3", "2/3", 0.1722], ["N", "4d", "1/3", "2/3", 0.4954]], "relaxed_in": "r²SCAN", "starting_structure": "a calculated one from the Alexandria database"}, "ground_state": {"method": "r²SCAN", "program": "dft", "energy_above_hull_meV_per_atom": 29, "magnetic_order": "none"}, "notes_on_the_results": {"notes": ["By Löwdin's projections, N1's p orbital along the axis of Vzz holds 1.41 electrons, and the two across it 1.39 each on average; N2's p orbital along the axis of Vzz holds 1.40 electrons, and the two across it 1.39 each on average. These counts move charge from anions to cations, so they compare only between sites with like neighbours, and to about 0.03 electron. In our tests an imbalance of under 0.2 electron followed the gradient poorly.", "At Zr1, Zr2 and O, a coarser mesh of k-points may change the gradient by up to a quarter, or by 0.04 × 10²¹ V/m² where it is small."]}, "run_times": {"this_property": ["r²SCAN single point with electric field gradients, 2 runs (30 atoms): 9 s (144 k-points) and 16 s (243 k-points) on 16 vCPUs (AMD EPYC).", "r²SCAN single point (30 atoms, 243 k-points): 25 s on 16 vCPUs (AMD EPYC).", "Together these used 13 vCPU-minutes."]}}